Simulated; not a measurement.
{"formula": "Dy3CuGeS7", "space_group": "P6_3", "property": "spontaneous polarisation and its reversal", "method": {"name": "r²SCAN, by the Berry phase along a path from a relaxed non-polar structure, at 0 K", "program": "Our DFT code, with our own scripts for that structure, the path, the branch and the barrier", "known_error": "In our tests on 22 ferroelectric phases, the polarisation at 0 K was typically 28% from the one measured at finite temperature and usually too high, by half or more in all five with barriers under 5 meV per atom. At worst it was 6.6 times the measured one in SrBi₂Ta₂O₉ and 3.5 times in Sn₂P₂S₆, or 1.9 and 2.3 times other published values, which we took up only after seeing those misses. No measurement tests the barrier or the field."}, "notes": ["The polarisation by this route is the change from the reference, a non-polar structure halfway to the reversed crystal, on the one branch that the Berry phase follows over 7 points of a path from there to the crystal, which are interpolated and not relaxed. It is the charge that this route carries, and one that moves other atoms, or turns whole molecules, can give another size or the opposite sign.", "The reference was relaxed with its symmetry held, and is given with its own axes, origin and order of sites.", "The ideal field comes from the path's steepest slope of the energy against the polarisation, with the whole crystal turning over at once. Real crystals switch at far lower fields, by moving the walls between domains, if they don't break down first.", "Of four far references that were found, DFT was given only the two that a learned potential, PET-OMat, chose after relaxing each itself. No value here is the potential's.", "References were sought only in the crystal's primitive cell. An antipolar order that needs a larger cell wasn't tried, and could lie far lower, even below the crystal.", "The tests that give the known error had no compound of Dy.", "The remaining notes are on the crystal's structure and ground state.", "Dy is calculated as trivalent, with its 4f electrons held in the core, so their moment and levels are left out. Its PAW file is pslibrary's, regenerated with an added f projector that was set by agreement with VASP.", "r²SCAN puts Cu's and Ag's filled d levels too high, so such a compound's gap is typically 0.6 to 1.1 eV too narrow, and can close."], "caution": "Some of these results are doubtful; see the notes after them.", "values": {"spontaneous_polarisation_μC_per_cm2": null, "switching_barrier_upper_bound_meV_per_atom": 289, "polar_well_depth_upper_bound_meV_per_atom": 250, "ideal_switching_field_upper_bound_MV_per_cm": 239, "polarisation_by_this_route_μC_per_cm2": 28.6, "its_components_along_the_axes_μC_per_cm2": {"c": -28.6}, "quanta_between_branches_μC_per_cm2": {"c": 19.2}, "shifts_along_the_polarisation_Å": {"Dy": 0.17, "Cu": -0.22, "Ge": 0.65, "S1": 0.09, "S2": -0.09, "S3": 0.06}, "reference_band_gap_eV": 0.28, "reference_energy_above_the_crystal_meV_per_atom": 250, "reference_structure": {"space_group": "P-1", "cell": {"a": 6.489, "b": 9.295, "c": 10.029, "alpha": 62.72, "beta": 76.43, "gamma": 82.9}, "sites": [["Dy", "2i", 0.1624, 0.0899, 0.1855], ["Dy", "2i", 0.1727, 0.6817, 0.6111], ["Dy", "2i", 0.2696, 0.7348, 0.0892], ["Cu", "2i", 0.1978, 0.5191, 0.97], ["Ge", "2i", 0.3153, 0.2557, 0.6887], ["S", "1a", 0, 0, 0], ["S", "1b", 0, 0, 0.5], ["S", "1d", 0.5, 0, 0], ["S", "1h", 0.5, 0.5, 0.5], ["S", "2i", 0.0125, 0.7087, 0.3585], ["S", "2i", 0.2259, 0.3863, 0.2098], ["S", "2i", 0.2395, 0.7759, 0.8142], ["S", "2i", 0.2998, 0.3477, 0.8666], ["S", "2i", 0.4541, 0.9034, 0.3809]]}}, "structure": {"cell": {"a": 9.822, "c": 5.837}, "sites": [["Dy", "6c", 0.1357, 0.3582, 0], ["Cu", "2a", 0, 0, 0.0665], ["Ge", "2b", "1/3", "2/3", 0.4181], ["S", "2b", "1/3", "2/3", 0.7933], ["S", "6c", 0.1013, 0.2586, 0.5451], ["S", "6c", 0.0982, 0.577, 0.2587]], "relaxed_in": "r²SCAN", "starting_structure": "a calculated one from the Materials Project"}, "ground_state": {"method": "r²SCAN", "program": "our DFT code", "energy_above_hull_meV_per_atom": 0, "magnetic_order_without_4f_moments": "none"}, "notes_on_the_results": {"notes": ["The polarisation is given as this route's and not as the crystal's, since the route carries so little charge for its barrier that a field is unlikely to drive it.", "The shifts of the crystal's sites run from the reference to the crystal, and are measured from the mean of the S atoms. The largest shift in any direction is 1.70 Å, of Ge.", "The path has a hump, 53% of the way from the crystal to the reference. It may be far smaller or absent on a better path, and another route could be easier. Without the hump, the barrier would be the reference's own height.", "The path has a gap at every point that was calculated.", "The search went on to far references, which take a large shear, or a shift of over 1.2 Å for some atom or 0.56 Å as a root mean square. Their paths' values are printed only for comparison, since a real crystal may well not switch by so long a route.", "A far one, in space group P6_322, lies 310 meV per atom above the crystal. Its unrelaxed path's barrier is 310 meV per atom, and it carries 9.7 μC/cm².", "A far one, in space group P6_3/m, lies 335 meV per atom above the crystal. Its unrelaxed path's barrier is 335 meV per atom, and it carries 38.5 μC/cm²."]}, "run_times": {"this_property": ["Our DFT code, r²SCAN relaxation, 7 runs (24 atoms): from 15 s (54 k-points, 5 steps) to 70 s (24 k-points, 25 steps) on 16 vCPUs (AMD EPYC), summing to 3.2 min.", "Our DFT code, r²SCAN single point, 2 runs (24 atoms): 11 s (112 k-points) and 17 s (80 k-points) on 16 vCPUs (AMD EPYC).", "Our DFT code, r²SCAN single point with band energies, 5 runs (24 atoms): from 13 s (54 k-points, bands at 24 k-points) to 45 s (45 k-points, bands at 185 k-points) on 16 vCPUs, summing to 2.1 min.", "Our DFT code, r²SCAN single point with band energies (24 atoms, 54 k-points, bands at 3 k-points): 29 s on 4 vCPUs (AMD EPYC).", "Our DFT code, r²SCAN single point with Berry-phase polarisation, 6 runs (24 atoms, 80 k-points): 23 to 36 s each on 16 vCPUs (AMD EPYC), summing to 3.0 min.", "Our DFT code, r²SCAN single point with Berry-phase polarisation, 22 runs (24 atoms): from 22 s to 39 s (both of those: 54 k-points) on 4 vCPUs (AMD EPYC), summing to 11 min.", "The learned potential PET-OMat, screening of polarisation-switching paths (24 atoms, 4 paths): 22 s on 4 vCPUs (AMD EPYC).", "Together these used 3.1 vCPU-hours."]}}